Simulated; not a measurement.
{"formula": "Ni8Al2Sn", "space_group": "C2/m", "property": "plasma frequency and Fermi velocity", "method": {"name": "r²SCAN", "program": "The DFT code and BoltzTraP2 26.3.1", "known_error": "In our tests on 28 metals, its plasma frequencies missed the measured ones by 13% in the median and were mostly too high, most of all in the magnets Fe and FeSn, at 1.7 and 2.6 times the measured."}, "notes": ["BoltzTraP2 interpolated the bands from 9792 irreducible k-points. The sums over the Fermi surface are at 300 K, without spin–orbit coupling. The plasma frequency is Drude's, unscreened. All electrons are taken to have one mean free path λ, which isn't calculated. Correlations that make electrons heavier are left out."], "structure": {"cell": {"a": 12.804, "b": 3.667, "c": 5.701, "beta": 106.28}, "sites": [["Ni", "4i", 0.0944, 0, 0.4691], ["Ni", "4i", 0.183, 0, 0.9135], ["Ni", "4i", 0.3538, 0, 0.7975], ["Ni", "4i", 0.4573, 0, 0.2848], ["Al", "4i", 0.2778, 0, 0.3462], ["Sn", "2a", 0, 0, 0]], "relaxed_in": "r²SCAN", "starting_structure": "a calculated one from the Alexandria database"}, "values": {"plasma_frequency_eV": 4.04, "rms_fermi_velocity_1e5_m_per_s": 3.11, "resistivity_times_mean_free_path_1e-16_ohm_m2": 10.3, "lowest_plasma_frequency_eV": 3.82, "highest_plasma_frequency_eV": 4.3, "resistivity_times_mean_free_path_along_best_axis_1e-16_ohm_m2": 9.33, "resistivity_times_mean_free_path_along_worst_axis_1e-16_ohm_m2": 11.4}, "ground_state": {"method": "r²SCAN", "program": "dft", "energy_above_hull_meV_per_atom": 82, "magnetic_order": "none"}, "notes_on_the_results": {"notes": ["The plasma frequency is 4.30 eV at 5° from the normal to the ab plane, 3.98 at 5° from a and 3.82 along b, with a root mean square of 4.04. On their own k-mesh, these sums have 0.75 states per eV and atom at the Fermi level.", "The resistivity times λ is 9.33 × 10⁻¹⁶ Ω m² at 5° from the normal to the ab plane, 10.4 along b and 11.4 at 5° from a, with a harmonic mean of 10.3."]}, "run_times": {"this_property": ["r²SCAN single point with band energies, 23 runs (11 atoms, 392 k-points): from 8 s (bands at 168 k-points) to 58 s (bands at 481 k-points) on 16 vCPUs, summing to 12 min.", "BoltzTraP2, band interpolation and Boltzmann transport, 3 runs (11 atoms): from 6 s (8 bands, 168 irreducible k-points) to 10 s (9 bands, 1,217 irreducible k-points) on 4 vCPUs (Intel Xeon), summing to 23 s.", "BoltzTraP2, band interpolation and Boltzmann transport, 2 runs (11 atoms, 9 bands): 39 s (3,556 irreducible k-points) and 6.1 min (9,792 irreducible k-points) on 32 vCPUs (AMD EPYC).", "Together these used 6.8 vCPU-hours."]}}